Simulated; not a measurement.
{"formula": "CsMgPO4", "space_group": "P2_1/c", "property": "lattice thermal conductivity", "of": {"temperature_K": 300}, "method": {"name": "the phonons' Boltzmann equation with three-phonon, four-phonon and isotope scattering, and wave-like tunnelling between branches, on forces from r²SCAN", "program": "The DFT code, phono3py 4.13 and FourPhonon 1.3, with our own scripts for the force constants", "known_error": "In our tests near 300 K, some in PBEsol, crystals that were too anharmonic for this method or had imaginary modes came out at 0.3 to 4 times the measured value."}, "notes": ["An element's sites are numbered in the order in which the structure lists them.", "Wavevectors q are in the reciprocal axes of the conventional cell.", "The remaining notes are on the crystal's structure and ground state.", "The gap in r²SCAN is typically 20 to 30% too narrow, by our tests."], "caution": "Some of these results are doubtful; see the notes after them.", "values": {"conductivity_W_per_m_K": null}, "structure": {"cell": {"a": 5.52, "b": 9.015, "c": 11.031, "beta": 119.34}, "sites": [["Cs", "4e", 0.0448, 0.0027, 0.2922], ["Mg", "4e", 0.3381, 0.6799, 0.5815], ["P", "4e", 0.3272, 0.2011, 0.0852], ["O", "4e", 0.0314, 0.2424, 0.4846], ["O", "4e", 0.3328, 0.0314, 0.0857], ["O", "4e", 0.4132, 0.2423, 0.732], ["O", "4e", 0.4716, 0.7385, 0.9625]], "relaxed_in": "r²SCAN", "starting_structure": "a measured one from the Crystallography Open Database"}, "ground_state": {"method": "r²SCAN", "program": "dft", "energy_above_hull_meV_per_atom": 0, "magnetic_order": "none"}, "notes_on_the_results": {"notes": ["The conductivity isn't settled, since the calculation gives its phonons a mean width of 23.5% of their frequencies, counting none as over 100%, which is too wide for the method, whose limit is 8%. That width may be the method's error, since the crystal has stiff bonds, with phonons up to 1172 cm⁻¹, and where such bonds swing, as in a molecular ion, this method can overstate four-phonon scattering. Without four-phonon scattering, whose calculated rates are unsure once they are so high, the mean width would be 4.9%. The fitted force constants give no imaginary phonon.", "The solution itself came to 0.65 W/(m K), as a mean over directions. That and the figures below may be far off, and count as no values. In our tests, crystals that were too anharmonic mostly came out at 0.4 to 0.9 times their measured conductivities, but CuI at 4 times. The force constants were fitted to the forces in 70 randomly displaced supercells, with Born charges found by perturbation theory with r²SCAN.", "By direction, the solution came to 0.71 W/(m K) along a, 0.53 along b and 0.69 along c.", "The heat capacity is 1.69 MJ/(m³ K). In displacements as large as classical thermal motion's, the cubic forces are 15% of the harmonic ones. The strongest bonds set that figure, which says little of a loosely held atom. Over all the modes, most of which carry little heat, the phonons' widths are on average 23.5% of their frequencies, and would be 4.9% without four-phonon scattering. Four-phonon collisions make 47% of the scattering of those that carry the heat.", "Half of the heat is carried by phonons below 174 cm⁻¹, and nine tenths below 569, in a spectrum that reaches 1172 and whose widest gap runs from 667 to 1005. Half is carried by free paths of over 0.55 nm, in modes that hold 9.7% of the heat capacity. Half is carried by phonons that are faster than 1.6 km/s, and half by those that live longer than 0.42 ps. These medians follow whichever modes still carry the heat, so more scattering can raise them.", "By frequency, in steps of 100 cm⁻¹ from zero, the shares of the heat are 31, 24, 15, 12, 7, 5 and 5%, with 1% above 700. By branch, counted from the lowest at each wavevector, the first 6 carry 11, 9, 3, 1, 1 and 1%, and the other 78 together 76%.", "These are the 8 modes with the largest shares of the heat on this mesh of 225 wavevectors, each with its number of equivalent wavevectors, its frequency, speed and lifetime, and their joint share: branch 1 at q = (0, 0, 1/5), ×2, 17 cm⁻¹, 2.1 km/s, 7.1 ps, 2.2%; branch 1 at q = (1/9, 0, −1/5), ×2, 15 cm⁻¹, 2.2 km/s, 6.4 ps, 2.2%; branch 2 at q = (1/9, 0, −1/5), ×2, 18 cm⁻¹, 2.0 km/s, 5.1 ps, 1.5%; branch 1 at q = (1/9, 0, 0), ×2, 16 cm⁻¹, 2.3 km/s, 2.7 ps, 1.0%; branch 2 at q = (1/9, 1/5, −1/5), ×4, 23 cm⁻¹, 2.0 km/s, 1.7 ps, 0.9%; branch 3 at q = (0, 0, 1/5), ×2, 29 cm⁻¹, 3.5 km/s, 0.99 ps, 0.9%; branch 3 at q = (0, 1/5, 0), ×2, 26 cm⁻¹, 3.1 km/s, 1.0 ps, 0.8%; branch 2 at q = (0, 1/5, 1/5), ×4, 21 cm⁻¹, 1.8 km/s, 1.9 ps, 0.8%. The modes nearest Γ also stand for the longer waves that the mesh misses, so their shares, and those of the lowest frequencies, depend on the mesh. The four-phonon rates are sampled at random, so the lifetime and share of a mode that is scattered mostly that way can be far off.", "It would be 56% higher without four-phonon scattering, the same with one isotope of each element, and the same by relaxation times, which treat every collision as resisting the flow. Tunnelling between modes gives 71% of it, or 0.46 W/(m K), which is left out of the shares of the heat above. In grains of 100 nm, whose walls scatter every phonon, it is 0.64 W/(m K), or 98% as much. That includes 0.46 W/(m K) of tunnelling, which was calculated again with the walls' scattering added to the modes' widths. Of the heat in those grains, tunnelling aside, half is carried below 176 cm⁻¹ and nine tenths below 570, and the lowest three branches carry 21%. With tunnelling, the conductivity within such a grain is 0.70 W/(m K) along a, 0.53 along b and 0.69 along c. Tunnelling isn't calculated again for the mean values without four-phonon scattering and with one isotope of each element, but is held at 0.46 W/(m K).", "By the fitted force constants, the lowest optical mode at Γ is 34 cm⁻¹, with 69% of its kinetic energy on O (27% on O2 and 18% on O3) and 24% on Cs; and the lowest mode of the waves that double the cell, at q = (0, 0, 1/2), is 28 cm⁻¹, with 67% of its kinetic energy on Cs and 21% on O. Under 40 cm⁻¹ the fit can be off by tens of cm⁻¹, and can hide a weak instability. A mode can be low because its atoms are heavy, so these shares needn't show which atom is held most loosely.", "At 300 K its phonons are strongly damped. Heat then also shifts their frequencies, which is left out, and can change the value by a third or more. The widths and the four-phonon share may be too high, and the conductivity too low, since the crystal has stiff bonds, with phonons up to 1172 cm⁻¹, and where such bonds swing, as in a molecular ion, this method can overstate four-phonon scattering.", "A separate calculation of its harmonic spectrum, by frozen waves, found no imaginary mode at its own wavevectors."]}, "run_times": {"this_property": ["Drawing of randomly displaced supercells: 3 s on 4 vCPUs (AMD EPYC).", "r²SCAN single point, 74 runs: from 8 s (84 atoms, 3 k-points) to 31 s (140 atoms, 4 k-points) on 16 vCPUs, summing to 21 min.", "r²SCAN DFPT permittivity and Born charges with their ground state (28 atoms, 24 k-points, further k-points of its own for the field's response): 21 s on 16 vCPUs (AMD EPYC).", "phono3py and FourPhonon, phonon Boltzmann transport with three-phonon scattering and randomly sampled four-phonon processes, after a fit of force constants to given forces (28 atoms, 225 three-phonon q-points): 8.4 min on 16 vCPUs (Intel Xeon).", "Together these used 8.0 vCPU-hours."]}}